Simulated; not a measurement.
{"formula": "Cs2TaBr4F2", "space_group": "C2/m", "property": "orbital make-up of the electronic states", "method": {"name": "r²SCAN+rVV10, with Löwdin's projections of the states", "program": "our DFT code", "known_error": "In our tests on 61 crystals, our DFT code and VASP agreed within 0.05 eV on a centre and 1 point on a share nine times in ten, but another choice of orbitals often changes a share by 10 to 60% of itself, and typically moves a centre by 0.1 eV, or by 0.3 for an early metal's d and 0.7 for a metal's p."}, "notes": ["Our DFT code projects the states on free atoms' orbitals, made orthogonal by Löwdin's method, and our own script averages over energy, so counts and shares are approximate.", "A shell's centre is the mean energy of the middle 80% of its filled states, over all its element's atoms, and its marks are the means around their 10% and 90% points. Its count includes its share of the bonds, so a formally empty shell has one too.", "What a shell has below the lowest energy that is counted, as in the 2s bands of N, O and F, is left out, so its count can be short.", "Energies are from the valence-band top, and states are counted down to −12 eV, or −17 for Cs 5p. A shell may have gaps between its marks, so its centre is a mean and needn't be a level. Weight in a distant band can pull a mark far out, and the centre too.", "The shares of the highest filled and the lowest empty state are means over any states that are degenerate with them. Those within 0.3 eV can differ, since a flatter band nearby can outweigh that state.", "The rest of the states lies in shells that aren't named, such as most elements' outer s, or in no orbital, as between the atoms. Most metals' empty p shells aren't projected on, so their neighbours' counts and shares take in part of that weight.", "The empty d shell of Cs isn't projected on, so the other atoms' shares take in part of that weight.", "These states are calculated without spin–orbit coupling, which would split Br 4p, Cs 5p and Ta 5d.", "The remaining notes are on the crystal's structure and ground state.", "Without a U, the gap in r²SCAN+rVV10 of a compound with moments on an open d shell can be several times too narrow.", "The magnetic orders were compared without spin–orbit coupling, which is strong on Ta, and can change which is lowest.", "r²SCAN+rVV10 can choose the wrong magnetic order, or give one to a crystal that really has none."], "values": {"filled_shells": {"Cs 5p": {"electrons_per_atom": 6.0, "centre_eV": -8.67, "lower_mark_eV": -8.8, "upper_mark_eV": -8.2}, "Ta 5d": {"electrons_per_atom": 2.9, "centre_eV": -4.23, "lower_mark_eV": -7.4, "upper_mark_eV": 0.0}, "Br 4p": {"electrons_per_atom": 5.5, "centre_eV": -3.45, "lower_mark_eV": -5.0, "upper_mark_eV": -2.6}, "F 2p": {"electrons_per_atom": 5.5, "centre_eV": -6.56, "lower_mark_eV": -8.0, "upper_mark_eV": -5.8}}, "shares_within_0.3_eV_of_the_valence_band_top_percent": {"Ta 5d": 71, "Br 4p": 26, "the rest": 4}, "shares_within_0.3_eV_of_the_conduction_band_bottom_percent": {"Ta 5d": 78, "Br 4p": 9, "F 2p": 9, "the rest": 5}, "shares_of_the_highest_filled_state_percent": {"Ta 5d": 70, "Br 4p": 28, "the rest": 3}, "shares_of_the_lowest_empty_state_percent": {"Ta 5d": 77, "F 2p": 12, "Br 4p": 6, "the rest": 6}}, "structure": {"cell": {"a": 9.878, "b": 10.715, "c": 7.3, "beta": 132.3}, "sites": [["Cs", "4g", 0, 0.2112, 0], ["Ta", "2c", 0, 0, 0.5], ["Br", "4h", 0, 0.2436, 0.5], ["Br", "4i", 0.2869, 0, 0.9728], ["F", "4i", 0.1475, 0, 0.4183]], "relaxed_in": "r²SCAN+rVV10", "starting_structure": "a calculated one, made by putting other elements into a structure from the Materials Project or the Crystallography Open Database and relaxing it with the learned potential PET-OMat"}, "ground_state": {"method": "r²SCAN+rVV10", "program": "our DFT code", "energy_above_hull_meV_per_atom": 22, "magnetic_order": "antiferromagnetic"}, "notes_on_the_results": {"notes": ["The highest energy at which Cs 5p holds most of the states is −8.52 eV, and the next band begins 0.45 eV above that."]}, "run_times": {"this_property": ["Our DFT code, r²SCAN+rVV10 single point with density of states (18 atoms, 48 k-points, 384-point k-mesh for the density of states, spin-polarised): 85 s on 16 vCPUs (Intel Xeon)."]}}